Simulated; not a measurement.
{"formula": "C2O2N2Br2", "space_group": "P2_12_12_1", "property": "band gap", "method": {"name": "HSE06, without phonons or spin–orbit coupling, but for the values that name the coupling", "program": "dft", "known_error": "In our tests on crystals of molecules or rare-gas atoms, HSE06's gap was 2 to 4.6 eV narrower than our G₀W₀'s and 3.8 narrower than one measured band gap, though 0.3 above one edge of absorption."}, "notes": ["HSE06's band edges were sought on its k-mesh, at points where the ground state's bands lie at or near their edges, and where its own levels pointed to a narrower gap. So a place that symmetry doesn't fix is usually taken from those bands, and is only rough.", "Coordinates of k are in the reciprocal axes of the conventional cell."], "structure": {"cell": {"a": 5.803, "b": 7.8, "c": 12.69}, "sites": [["C", "4a", 0.0282, 0.0889, 0.0981], ["C", "4a", 0.1685, 0.1975, 0.16], ["O", "4a", 0.1033, 0.8425, 0.425], ["O", "4a", 0.148, 0.498, 0.1757], ["N", "4a", 0.0915, 0.3555, 0.1457], ["N", "4a", 0.1311, 0.6737, 0.4518], ["Br", "4a", 0.0612, 0.8543, 0.0864], ["Br", "4a", 0.0787, 0.8552, 0.7403]], "relaxed_in": "r²SCAN+rVV10", "starting_structure": "a measured one from the Crystallography Open Database"}, "values": {"band_gap_eV": 4.13, "gap_type": "indirect, but nearly direct", "valence_top_at": "Γ", "conduction_bottom_at": "near k = (0.29, 0, 0)", "least_direct_gap_eV": 4.14, "least_direct_gap_at": "Γ", "band_gap_with_spin_orbit_eV": 4.13}, "ground_state": {"method": "r²SCAN+rVV10", "program": "dft", "energy_above_hull_meV_per_atom": 750, "band_gap_eV": 3.26, "magnetic_order": "none"}, "notes_on_the_results": {"notes": ["Spin–orbit coupling doesn't change the gap in r²SCAN on this structure, and so is taken not to change HSE06's."]}, "run_times": {"this_property": ["HSE06 single point with band energies (32 atoms, 18 k-points, bands at 7 k-points): 27 s on 32 vCPUs (AMD EPYC).", "r²SCAN single point (32 atoms, 16 k-points): 27 s on 4 vCPUs (Intel Xeon).", "r²SCAN single point (32 atoms, 105 k-points): 13 s on 16 vCPUs (Intel Xeon).", "r²SCAN single point with band energies, 2 runs (32 atoms, 16 k-points): 9 s (bands at 12 k-points) and 22 s (bands at 59 k-points) on 16 vCPUs (AMD EPYC).", "r²SCAN+SOC single point with band energies (32 atoms, 16 k-points, with a search for the band edges over many further k-points): 98 s on 16 vCPUs (Intel Xeon).", "Together these used 54 vCPU-minutes.", "Of these, the runs added for a study of the band edges with spin–orbit coupling (methods run: r²SCAN, r²SCAN+SOC) used 40 vCPU-minutes.", "A calculation may also rest on runs that weren't added for it."]}}